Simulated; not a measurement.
{"formula": "C12H24MnN10O10", "space_group": "P-1", "property": "orbital make-up of the electronic states", "method": {"name": "r²SCAN+rVV10, with Löwdin's projections of the states", "program": "our DFT code", "known_error": "In our tests on 61 crystals, our DFT code and VASP agreed within 0.05 eV on a centre and 1 point on a share nine times in ten, but another choice of orbitals often changes a share by 10 to 60% of itself, and typically moves a centre by 0.1 eV, or by 0.3 for an early metal's d and 0.7 for a metal's p."}, "notes": ["Our DFT code projects the states on free atoms' orbitals, made orthogonal by Löwdin's method, and our own script averages over energy, so counts and shares are approximate.", "A shell's centre is the mean energy of the middle 80% of its filled states, over all its element's atoms, and its marks are the means around their 10% and 90% points. Its count includes its share of the bonds, so a formally empty shell has one too.", "Energies are from the valence-band top, and states are counted down to −12 eV. A shell may have gaps between its marks, so its centre is a mean and needn't be a level. Weight in a distant band can pull a mark far out, and the centre too.", "The shares of the highest filled and the lowest empty state are means over any states that are degenerate with them. Those within 0.3 eV can differ, since a flatter band nearby can outweigh that state.", "The rest of the states lies in shells that aren't named, such as most elements' outer s, or in no orbital, as between the atoms. Most metals' empty p shells aren't projected on, so their neighbours' counts and shares take in part of that weight.", "The remaining notes are on the crystal's structure and ground state.", "Without a U, the gap in r²SCAN+rVV10 of a compound with moments on an open d shell can be several times too narrow.", "r²SCAN+rVV10 can choose the wrong magnetic order, or give one to a crystal that really has none."], "caution": "Some of these results are doubtful; see the notes after them.", "values": {"filled_shells": {"Mn 3d": {"electrons_per_atom": 5.2, "centre_eV": -1.54, "lower_mark_eV": -5.0, "upper_mark_eV": -0.1}, "C 2p": {"electrons_per_atom": 2.3, "centre_eV": -6.99, "lower_mark_eV": -10.6, "upper_mark_eV": -3.4}, "O 2p": {"electrons_per_atom": 4.9, "centre_eV": -5.45, "lower_mark_eV": -9.2, "upper_mark_eV": -2.9}, "N 2p": {"electrons_per_atom": 3.0, "centre_eV": -5.62, "lower_mark_eV": -10.0, "upper_mark_eV": -2.6}, "H 1s": {"electrons_per_atom": 0.5, "centre_eV": -7.35, "lower_mark_eV": -9.7, "upper_mark_eV": -4.8}}, "shares_within_0.3_eV_of_the_valence_band_top_percent": {"Mn 3d": 72, "O 2p": 22, "H 1s": 1, "N 2p": 1, "the rest": 5}, "shares_within_0.3_eV_of_the_conduction_band_bottom_percent": {"N 2p": 46, "C 2p": 35, "O 2p": 14, "H 1s": 2, "the rest": 4}, "shares_of_the_highest_filled_state_percent": {"Mn 3d": 71, "O 2p": 23, "the rest": 5}, "shares_of_the_lowest_empty_state_percent": {"N 2p": 45, "C 2p": 35, "O 2p": 14, "H 1s": 2, "the rest": 4}, "other_spins_edge_below_the_valence_band_top_eV": 1.7, "other_spins_edge_above_the_conduction_band_bottom_eV": 0.0, "top_and_bottom_have_opposite_spins": true}, "structure": {"cell": {"a": 7.588, "b": 7.551, "c": 9.66, "alpha": 77.11, "beta": 82.38, "gamma": 66.09}, "sites": [["Mn", "1a", 0, 0, 0], ["C", "2i", 0.1194, 0.5201, 0.7584], ["C", "2i", 0.2135, 0.5237, 0.5063], ["C", "2i", 0.2849, 0.0068, 0.3707], ["C", "2i", 0.355, 0.4279, 0.406], ["C", "2i", 0.4171, 0.2587, 0.6905], ["C", "2i", 0.4863, 0.7426, 0.5517], ["O", "2i", 0.0708, 0.0835, 0.7735], ["O", "2i", 0.0674, 0.675, 0.4792], ["O", "2i", 0.2152, 0.7072, 0.011], ["O", "2i", 0.2225, 0.095, 0.0437], ["O", "2i", 0.4464, 0.1871, 0.8174], ["N", "2i", 0.2563, 0.4294, 0.6475], ["N", "2i", 0.3686, 0.4718, 0.2621], ["N", "2i", 0.3796, 0.8006, 0.667], ["N", "2i", 0.4555, 0.8288, 0.4123], ["N", "2i", 0.4732, 0.6658, 0.7786], ["H", "2i", 0.0016, 0.1857, 0.6953], ["H", "2i", -0.0043, 0.4783, 0.7708], ["H", "2i", 0.0708, 0.6792, 0.727], ["H", "2i", 0.1799, 0.9851, 0.7273], ["H", "2i", 0.1796, 0.9711, 0.3284], ["H", "2i", 0.1913, 0.4726, 0.8578], ["H", "2i", 0.221, 0.0716, 0.464], ["H", "2i", 0.2662, 0.6311, 0.1044], ["H", "2i", 0.2826, 0.1453, 0.9567], ["H", "2i", 0.3244, 0.6816, 0.9399], ["H", "2i", 0.3311, 0.9925, 0.096], ["H", "2i", 0.3262, 0.1104, 0.2898]], "relaxed_in": "r²SCAN+rVV10", "starting_structure": "a measured one from the Crystallography Open Database"}, "ground_state": {"method": "r²SCAN+rVV10", "program": "our DFT code", "energy_above_hull_meV_per_atom": 164, "magnetic_order": "ferromagnetic", "kind_of_order_is_decided_in_this_method": false}, "notes_on_the_results": {"notes": ["What a shell has below the lowest energy that is counted, as in the 2s bands of N, O and F, is left out, so its count can be short. That limit may run through a band here, so the marks and centres of C 2p may depend on it.", "The remaining notes are on the crystal's structure and ground state.", "Its volume ends 8% smaller and its cell's b ends 7% shorter than in the measured structure from which it began. The calculation leaves out thermal and zero-point expansion.", "The magnetic order is undecided, since the lowest states are too close to rank with confidence. The spins lie 7.6 Å or more apart and hardly couple, so they would be paramagnetic at all but the lowest temperatures."]}, "run_times": {"this_property": ["Our DFT code, r²SCAN+rVV10 single point with density of states (57 atoms, 48 k-points, 384-point k-mesh for the density of states, spin-polarised): 4.9 min on 16 vCPUs (AMD EPYC)."]}}